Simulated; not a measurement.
{"title": "Dissociative adsorption, on bare Ru(0001): MoF₆ dissociates at its bond to F", "sort": "dissociative adsorption", "process": "Steps of this sort occur in chemical vapour and atomic layer deposition. These molecules and this surface are one of many combinations that were calculated for comparison, and need not be a working process.", "equation": "MoF₆ → MoF₅* + F*", "notation": "A star marks what is bound to the surface.", "surface": "bare Ru(0001)", "molecules": ["MoF₆, molybdenum hexafluoride"], "series": [{"series": "on several surfaces: MoF₆ dissociates at its bond to F", "what_changes": "the surface", "here": "bare Ru(0001)"}, {"series": "on bare Ru(0001): MF₆ dissociates at its bond to F", "what_changes": "the central atom M", "here": "Mo"}, {"series": "on bare Ru(0001): MoL₆ dissociates at its bond to L", "what_changes": "the ligand L", "here": "F"}], "method": {"slab": "The slab was cut from the bulk crystal, with 4 atomic layers. The lowest 2 are held at the bulk's places. The cell has r²SCAN+rVV10's own lattice constants. For this record DFT relaxed all but the 32 held atoms of the slab's 64 (Ru₆₄), in a periodic cell of 10.79 by 10.79 Å at 120° (1.01 nm²) that is 22.5 Å high.", "dft": "Plane-wave PAW DFT in our DFT code, with a cutoff of 570 eV (around which the plane waves fade out), a 3×3 mesh of k-points shifted from Γ by 0.5 and 0.5 of a step, Gaussian smearing of 0.2 eV and a dipole correction. Each gas is one molecule in a box, at the same cutoff. Structures were converged on r²SCAN+rVV10's own forces, to 0.03 eV/Å unless a doubt says otherwise, by our optimiser, in which a learned potential only chooses the next point. Each energy is then a single point with a search for lower electronic states, magnetic ones included. The values in rev-vdW-DF2 and RPBE are such single points on r²SCAN+rVV10's structures, and not those methods' own minima or saddles. RPBE has no dispersion term, so can put a state that dispersion binds, as it does a large adsorbed molecule, far too high.", "search": "Paths were searched with the potential PET-MAD (PET-MAD-S 1.6, learned from r²SCAN without spin), with D3(BJ) added. From 8 choices of reacting atoms it relaxed 224 poses with the bonds half made, tried to climb from 32 of them to saddles, and drove the bonds from 20 other starts, and found 34 paths, repeats included. The choices were of these sorts: over one Ru atom; with the molecule's Mo brought to a Ru atom bonded to nine Ru, and its F to a Ru atom bonded to nine Ru; with only the ligand brought to a Ru atom bonded to nine Ru. A second learned potential made 166 further searches for saddles and relaxed 200 poses of the adsorbed gas. 6 of the lowest paths were then tried in DFT. The record gives one that runs downhill from the gas if there is one, and otherwise the lowest, preferring those without side reactions. Each saddle has a negative curvature in DFT, and was followed down on both sides. A lower path, or another reaction altogether, may exist. Any barrier between the gas and the path's start wasn't searched for in DFT.", "zero_point_terms": "They are harmonic, from the vibrations of 9 atoms at and around the reacting bonds, with all the others held. Each is for r²SCAN+rVV10's own states, and needn't suit a method whose value is between others.", "warnings": "The optimiser's points go through the program's interface for dynamics, which can warn of a trajectory's energy whenever the search jumps to an unrelated structure. A real change of electronic state at a given structure shows against its single point, and is then listed as a doubt."}, "known_errors": ["This sort of step missed our check against measurements. Against 10 barriers from the gas to the dissociation of H₂, CH₄ and NH₃ on elemental metals, derived from experiments, r²SCAN+rVV10 was off by 0.34 eV on average (55% of their mean size), and too low in 9. Of 24 differences over 0.3 eV between those cases, r²SCAN+rVV10 had the right sign in 24, and was off by 0.26 eV (35%) on average. Most of the references are for a rigid face, where ours relaxes. That of H₂ on Ru is on the way in from the gas, where ours is a later saddle. No precursor was checked.", "In 97 random steps of this kind, searched with one potential, a second search with twice the tries found a path more than 0.1 eV lower, or one with no barrier, in 16, where barriers averaged 0.9 eV. Three slower ones hadn't ended, and neither search can find a mechanism that wasn't among its routes.", "On our structures, mostly of non-metals, VASP's single points repeated 133 of r²SCAN+rVV10's barriers to 0.008 eV on average (1% of their mean size), and 159 reaction energies to 0.012 eV (1%). A finer k-mesh moved such values by under 0.01 eV on average (under 1%), and by 0.17 eV at most.", "Energies are electronic ones, extrapolated to no smearing, with no zero-point, thermal or entropy terms and no spin–orbit coupling. They hold for this slab and coverage, and the slab's size wasn't varied for this case."], "doubts": ["Some of these results are doubtful; see the notes after them."], "reacting_bonds": {"site_and_mechanism": "with the molecule's Mo brought to a Ru atom bonded to nine Ru, and its F to a Ru atom bonded to nine Ru", "bonds_to_break": ["Mo65–F66"], "pairs_that_the_search_drew_together": ["Mo65–Ru55", "F66–Ru51"]}, "outcome": "One saddle was found on the path.", "values": [{"quantity": "barrier", "definition": "The energy of the saddle less that of the path's start.", "eV": {"r²SCAN+rVV10": 0.05, "rev-vdW-DF2": 0.05, "RPBE": 0.04}, "agreement": "The slab's 2 methods with dispersion span 0.00 eV.", "zero_point_term_to_add_eV": {"r²SCAN+rVV10": -0.02}}, {"quantity": "saddle's energy from the gas", "definition": "The energy of the saddle less that of the reactants apart. It's negative where the saddle lies below the gas's level.", "eV": {"r²SCAN+rVV10": -2.28, "rev-vdW-DF2": -1.45, "RPBE": 0.26}, "agreement": "The slab's 2 methods with dispersion agree on the sign, and span 0.83 eV, or 36% of r²SCAN+rVV10's value. RPBE, without dispersion, has the opposite sign to r²SCAN+rVV10.", "zero_point_term_to_add_eV": {"r²SCAN+rVV10": -0.02}}, {"quantity": "reverse barrier", "definition": "The energy of the saddle less that of the path's end.", "eV": {"r²SCAN+rVV10": 0.47, "rev-vdW-DF2": 0.45, "RPBE": 0.5}, "agreement": "The slab's 2 methods with dispersion span 0.02 eV, or 4% of r²SCAN+rVV10's value.", "zero_point_term_to_add_eV": {"r²SCAN+rVV10": 0.0}}, {"quantity": "largest rise", "definition": "Each method's own largest rise from one state to a later one, between the reactants and the products, among the states that it calculated. In r²SCAN+rVV10 it's from the path's start to the saddle.", "eV": {"r²SCAN+rVV10": 0.05, "rev-vdW-DF2": 0.05, "RPBE": 0.26}, "agreement": "The slab's 2 methods with dispersion span 0.00 eV.", "zero_point_term_to_add_eV": {"r²SCAN+rVV10": -0.02}}, {"quantity": "adsorption energy", "definition": "The energy of the path's start less that of the reactants apart. It's negative where the gas binds, before it reacts. Only places near the reacting sites were searched.", "eV": {"r²SCAN+rVV10": -2.33, "rev-vdW-DF2": -1.5, "RPBE": 0.22}, "agreement": "The slab's 2 methods with dispersion agree on the sign, and span 0.83 eV, or 36% of r²SCAN+rVV10's value. RPBE, without dispersion, has the opposite sign to r²SCAN+rVV10.", "zero_point_term_to_add_eV": {"r²SCAN+rVV10": 0.01}}, {"quantity": "reaction energy", "definition": "The energy of the path's end less that of the reactants apart. It's negative where the step releases energy. The product is the minimum in which this path ends, and may not be the lowest.", "eV": {"r²SCAN+rVV10": -2.75, "rev-vdW-DF2": -1.9, "RPBE": -0.24}, "agreement": "The slab's 2 methods with dispersion agree on the sign, and span 0.85 eV, or 31% of r²SCAN+rVV10's value. RPBE, without dispersion, has the same sign as r²SCAN+rVV10.", "zero_point_term_to_add_eV": {"r²SCAN+rVV10": -0.02}}, {"quantity": "reaction energy to the lowest product found", "definition": "The same equation's energy, to the lowest product of a separate search over sites and conformers, which a learned potential proposed and DFT relaxed. No path to that product was calculated. This case's series take this value. Its route or site, before it relaxed: with the molecule's Mo brought to a Ru atom bonded to nine Ru, and its F to a Ru atom bonded to nine Ru. In it Mo65 is bonded to F67, F71, F70, F68, F69, Ru55, Ru50 and Ru51; F66 is bonded to Ru52, Ru49 and Ru53.", "eV": {"r²SCAN+rVV10": -2.96, "rev-vdW-DF2": -2.09, "RPBE": -0.46}, "agreement": "The slab's 2 methods with dispersion agree on the sign, and span 0.87 eV, or 29% of r²SCAN+rVV10's value. RPBE, without dispersion, has the same sign as r²SCAN+rVV10."}], "rate_constants": {"about": "log₁₀ of rates in s⁻¹ over one saddle at one site, by harmonic transition-state theory. Each takes its method's energies, and r²SCAN+rVV10's quantum vibrations of the atoms that the zero-point terms cover, with those under 50 cm⁻¹ raised to that. The spread is that of the methods with dispersion. It isn't the whole error, since tunnelling, other paths, anharmonic motion and the other atoms' entropy are left out. None is given where a barrier is too low for the theory, or from a molecule that the method binds by under 3kT. They haven't been checked against measurements, and aren't rates of growth or etching.", "tables": [{"of": "Backwards from the path's end over the saddle.", "rates": [{"celsius": 100, "log10_per_second": {"r²SCAN+rVV10": 5.8, "rev-vdW-DF2": 6.0, "RPBE": 5.3}, "spread_in_decades": 0.2}, {"celsius": 200, "log10_per_second": {"r²SCAN+rVV10": 7.1, "rev-vdW-DF2": 7.3, "RPBE": 6.7}, "spread_in_decades": 0.2}, {"celsius": 300, "log10_per_second": {"r²SCAN+rVV10": 8.0, "rev-vdW-DF2": 8.1, "RPBE": 7.7}, "spread_in_decades": 0.1}, {"celsius": 400, "log10_per_second": {"r²SCAN+rVV10": 8.6, "rev-vdW-DF2": 8.7, "RPBE": 8.3}, "spread_in_decades": 0.1}]}]}, "states": {"about": "All of these are r²SCAN+rVV10's, unless a key names another method. An atom's number is its place in the cell, and a bonded neighbour is any atom within about 1.3 times the sum of the covalent radii, which at a saddle can be a mere contact. Energies count from the surface before the step, with any arriving gas far away. An imaginary wavenumber is from DFT's curvature along a direction that the optimiser's model gave, so its size is a lower limit. Where a molecule has no bound empty level, its LUMO is a state of its box. A d band's centre is taken from 10 eV below the Fermi level to 5 eV above. The dipole is the whole cell's, and is positive where its positive end is on top.", "in_order": [{"state": "the surface before the step", "is": "a minimum", "bonded_neighbours_Å": {"Ru51": "9 Ru at 2.57 to 2.70", "Ru55": "9 Ru at 2.57 to 2.70"}, "bader_charges_e": {"Ru51": -0.06, "Ru55": -0.06}, "work_function_eV": 5.15, "d_band_centres_from_the_fermi_level_eV": {"Ru51": -1.65, "Ru55": -1.65}, "dipole_e_Å": 0.02}, {"state": "the arriving gas", "is": "a molecule of MoF₆", "lengths_Å": {"Mo65–F66": 1.83}, "bonded_neighbours_Å": {"Mo65": "F70 1.83, F71 1.83, F67 1.83, F69 1.83, F68 1.83, F66 1.83", "F66": "Mo65 1.83"}, "bader_charges_e": {"Mo65": 3.25, "F66": -0.54}, "homo_lumo_gap_eV": {"r²SCAN+rVV10": 4.87}}, {"state": "the path's start", "is": "a minimum", "energy_eV": -2.33, "lengths_Å": {"Mo65–F66": 2.04, "Mo65–Ru55": 2.47, "F66–Ru51": 2.85}, "bonded_neighbours_Å": {"Ru51": "9 Ru at 2.52 to 2.76", "Ru55": "F66 2.12, Mo65 2.47, 9 Ru at 2.54 to 2.91", "Mo65": "F70 1.88, F67 1.98, F69 1.98, F66 2.04, F71 2.09, F68 2.09, Ru55 2.47, Ru59 2.74, Ru60 2.74", "F66": "Mo65 2.04, Ru55 2.12"}, "bader_charges_e": {"Ru51": 0.02, "Ru55": 0.12, "Mo65": 2.31, "F66": -0.62, "sum over the atoms from the gas": -1.46}, "work_function_eV": 6.13, "dipole_e_Å": -0.56, "other_bonds_since_the_reactants": "Ru54–F71, Ru55–F66, Ru56–F68, Ru59–Mo65, Ru59–F67, Ru60–Mo65 and Ru60–F69 formed"}, {"state": "the saddle", "is": "a saddle", "energy_eV": -2.28, "lengths_Å": {"Mo65–F66": 2.2, "Mo65–Ru55": 2.4, "F66–Ru51": 2.52}, "imaginary_wavenumber_per_cm": 57, "bonded_neighbours_Å": {"Ru51": "9 Ru at 2.54 to 2.72", "Ru55": "F66 2.21, Mo65 2.40, 9 Ru at 2.55 to 2.84", "Mo65": "F70 1.87, F67 1.97, F69 1.98, F71 2.06, F68 2.06, F66 2.20, Ru55 2.40, Ru59 2.87, Ru60 2.87", "F66": "Mo65 2.20, Ru55 2.21"}, "bader_charges_e": {"Ru51": 0.07, "Ru55": 0.06, "Mo65": 2.32, "F66": -0.66, "sum over the atoms from the gas": -1.48}, "work_function_eV": 6.02, "dipole_e_Å": -0.5, "other_bonds_since_the_reactants": "Ru54–F71, Ru56–F68, Ru59–Mo65, Ru59–F67, Ru60–Mo65 and Ru60–F69 formed"}, {"state": "the path's end", "is": "a minimum", "energy_eV": -2.75, "lengths_Å": {"Mo65–F66": 3.82, "Mo65–Ru55": 2.24, "F66–Ru51": 2.25}, "bonded_neighbours_Å": {"Ru51": "F66 2.25, 9 Ru at 2.57 to 2.74", "Ru55": "Mo65 2.24, 9 Ru at 2.62 to 2.79", "Mo65": "F70 1.84, F69 1.99, F67 1.99, F71 2.11, F68 2.11, Ru55 2.24, Ru59 3.12, Ru60 3.12", "F66": "Ru62 2.21, Ru51 2.25, Ru50 2.26"}, "bader_charges_e": {"Ru51": 0.16, "Ru55": -0.13, "Mo65": 2.15, "F66": -0.65, "sum over the atoms from the gas": -1.72}, "work_function_eV": 5.65, "dipole_e_Å": -0.29, "other_bonds_since_the_reactants": "Ru50–F66, Ru54–F71, Ru56–F68, Ru59–Mo65, Ru59–F67, Ru60–Mo65, Ru60–F69 and Ru62–F66 formed"}]}, "structures": {"about": "Positions in Å of the reacting groups and the atoms that hold them, with the vacuum along +z. The slab is periodic in its plane, so two bonded atoms may be printed a cell apart. The minima and saddles are r²SCAN+rVV10's.", "the path's start": "Ru50 -0.01 3.07 12.28; Ru51 -1.40 5.46 12.28; Ru54 2.71 3.12 12.36; Ru55 1.20 5.37 12.28; Ru56 0.01 7.80 12.36; Ru59 4.10 5.44 12.36; Ru60 2.71 7.85 12.36; Ru62 -2.71 3.11 12.29; Mo65 2.35 6.03 14.37; F66 0.58 5.01 14.28; F67 4.30 5.75 14.47; F68 0.74 7.37 14.38; F69 3.08 7.86 14.47; F70 2.12 5.90 16.23; F71 2.71 3.97 14.38", "the saddle": "Ru50 -0.01 3.10 12.29; Ru51 -1.36 5.45 12.29; Ru54 2.71 3.12 12.36; Ru55 1.27 5.41 12.23; Ru56 0.00 7.80 12.35; Ru59 4.10 5.44 12.35; Ru60 2.71 7.84 12.36; Ru62 -2.72 3.11 12.30; Mo65 2.15 5.91 14.41; F66 0.26 4.82 14.11; F67 4.10 5.66 14.50; F68 0.56 7.23 14.40; F69 2.90 7.73 14.50; F70 1.66 5.63 16.19; F71 2.50 3.88 14.41", "the path's end": "Ru50 -0.04 3.13 12.29; Ru51 -1.36 5.42 12.29; Ru54 2.68 3.12 12.35; Ru55 1.31 5.43 12.34; Ru56 -0.01 7.78 12.35; Ru59 4.10 5.45 12.32; Ru60 2.72 7.84 12.32; Ru62 -2.70 3.11 12.32; Mo65 1.88 5.76 14.48; F66 -1.40 3.88 13.93; F67 3.85 5.52 14.47; F68 0.30 7.16 14.41; F69 2.66 7.59 14.47; F70 0.68 5.07 15.69; F71 2.30 3.70 14.41"}, "notes_on_the_results": {"doubts": ["One of the potential's lowest adsorbed complexes reacted as DFT relaxed it, by this step or another, so there may be a way with no barrier, or a deeper well before the saddle."]}, "run_times": ["search for the step's paths with the learned potential PET-MAD and D3(BJ) (71 atoms): 4,294 s on 16 vCPUs (AMD EPYC).", "first guesses at the step's saddles with the learned potential PET-MAD and D3(BJ) (71 atoms): 244 s on 16 vCPUs (Intel Xeon).", "searches for saddles and their ends with a learned potential, and not DFT, 3 runs (71 atoms): 40 to 409 s each on one shared H100.", "turning groups about their bonds, with no energies: 2 s on 4 vCPUs (Intel Xeon).", "relaxations with a learned potential, and not DFT, 2 runs (71 atoms): 19 to 45 s each on one shared H100.", "checks of the proposed structures with the learned potential PET-MAD and D3(BJ), 2 runs (71 atoms): 18 to 81 s each on 8 vCPUs (AMD EPYC, Intel Xeon).", "r²SCAN+rVV10 relaxation in our DFT code, with the learned potential PET-MAD choosing the steps, 11 runs (64 to 71 atoms): 159 to 3,131 s each on 16 vCPUs (AMD EPYC, Intel Xeon).", "r²SCAN+rVV10 single point in our DFT code, with a search for lower electronic states, 14 runs (64 to 71 atoms): 757 to 1,860 s each on 16 vCPUs (AMD EPYC, Intel Xeon).", "r²SCAN+rVV10 relaxation of a molecule in our DFT code, with the learned potential PET-MAD choosing the steps (7 atoms): 20 s on 8 vCPUs (AMD EPYC).", "r²SCAN+rVV10 single point of a molecule in our DFT code, with a search for lower electronic states (7 atoms): 27 s on 8 vCPUs (AMD EPYC).", "r²SCAN+rVV10 search for saddles and their ends in our DFT code, with the learned potential PET-MAD choosing the steps (71 atoms): 6,099 s on 16 vCPUs (AMD EPYC).", "search for the lowest product with the learned potential PET-MAD and D3(BJ) (71 atoms): 391 s on 16 vCPUs (AMD EPYC).", "rev-vdW-DF2 single point in our DFT code, with a search for lower electronic states, 2 runs (64 to 71 atoms): 293 to 409 s each on 16 vCPUs (AMD EPYC, Intel Xeon).", "RPBE single point in our DFT code, with a search for lower electronic states, 2 runs (64 to 71 atoms): 417 to 527 s each on 16 vCPUs (AMD EPYC, Intel Xeon).", "rev-vdW-DF2 single point of a molecule in our DFT code, with a search for lower electronic states (7 atoms): 30 s on 8 vCPUs (AMD EPYC).", "RPBE single point of a molecule in our DFT code, with a search for lower electronic states (7 atoms): 18 s on 8 vCPUs (AMD EPYC).", "rev-vdW-DF2 single points on 3 structures in our DFT code, with a search for lower electronic states (71 atoms): 1,408 s on 16 vCPUs (AMD EPYC).", "RPBE single points on 3 structures in our DFT code, with a search for lower electronic states (71 atoms): 1,250 s on 16 vCPUs (AMD EPYC).", "r²SCAN+rVV10 force constants by finite differences in our DFT code, 4 runs (64 to 71 atoms): 484 to 3,099 s each on 16 vCPUs (AMD EPYC, Intel Xeon).", "r²SCAN+rVV10 force constants by finite differences in our DFT code (7 atoms): 226 s on 8 vCPUs (AMD EPYC)."]}